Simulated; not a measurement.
{"formula": "Cu2Fe3PdO8", "space_group": "R-3m", "property": "magnetic moments under pressure", "method": {"name": "r²SCAN+U (U = 2.5 eV on Fe), from cells of slightly less and more volume with the shape and atoms relaxed, at 0 K", "program": "dft", "known_error": "In our tests of r²SCAN on three strongly magnetic metals, the net moment's fall with pressure was within 12% of the measured one in two of them, but three times too small in YFe₂, and in 29 crystals whose d ln m/d ln V was 1 or more, another meta-GGA found no magnetic order in half, and typically differed by a factor of two in the rest."}, "notes": ["The remaining notes are on the crystal's structure and ground state.", "r²SCAN binds monovalent Cu in oxides too weakly against divalent Cu and the metal, by about 0.1 eV for each Cu atom in our test against measurement. So it makes Cu₂O unstable against CuO and Cu, though the real one is stable.", "r²SCAN+U can choose the wrong magnetic order, or give one to a crystal that really has none."], "caution": "The crystal's structure or ground state is in some doubt; see the notes after the results.", "values": {"log_moment_slope_with_log_volume": 0.15, "hydrostatic_bulk_modulus_GPa": 172}, "structure": {"cell": {"a": 5.968, "c": 14.724}, "sites": [["Cu", "6c", 0, 0, 0.3716], ["Fe", "9d", 0.5, 0, 0.5], ["Pd", "3a", 0, 0, 0], ["O", "6c", 0, 0, 0.2366], ["O", "18h", 0.1543, 0.8457, 0.0865]], "relaxed_in": "r²SCAN+U (U = 2.5 eV on Fe)", "starting_structure": "a calculated one, made by putting other elements into a structure from the Materials Project or the Crystallography Open Database and relaxing it with the learned potential PET-OMat"}, "ground_state": {"method": "r²SCAN+U", "program": "dft", "energy_above_hull_meV_per_atom": 94, "magnetic_order": "antiferromagnetic", "kind_of_order_is_decided_in_this_method": false}, "notes_on_the_results": {"notes": ["With 2% less and more volume (steps of 0.02 in ln V), and the shape and atoms relaxed, in the same magnetic order, the pressure changes by +3.59 and −3.29 GPa, which is a bulk modulus of 172 GPa. Each 1% of volume changes a by 0.34% and c by 0.32%.", "The integral of the spin density's size, which is 1.03 μB per atom, changes by −0.31% when squeezed and by +0.29% when stretched, so d ln m/d ln V is 0.15.", "The remaining notes are on the crystal's structure and ground state.", "The magnetic order is undecided, since the lowest states are too close to rank with confidence.", "In its magnetic order, a distortion strains the crystal by up to 2.3% and shifts atoms by up to 0.05 Å, which is averaged out in the structure that is given.", "The crystal comes out as a metal with its U, which suits insulators: a U favours moments, and an order of charges or orbitals that would open a gap can be missed."]}, "run_times": {"this_property": ["r²SCAN+U relaxation in a fixed cell, 7 runs (28 atoms, 288 k-points, spin-polarised): from 1.7 min (2 steps) to 5.0 min (5 steps) on 16 vCPUs (Intel Xeon), summing to 23 min."]}}